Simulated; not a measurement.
{"what": "The least recoil energy that knocks O off a surface, as in sputtering and in the ion step of plasma atomic layer etching", "surface": "α-quartz SiO₂(10-10) with 7.6 vicinal silanols per nm²", "kick": "It's given to the O atom, along the outward normal.", "series": "Other records change the material, its ending, the modifier, its coverage, the kicked atoms or the angle.", "method": "Born–Oppenheimer molecular dynamics in plane-wave PAW DFT, with r²SCAN in VASP, a cutoff of 400 eV and no dipole correction. It has Γ alone, Gaussian smearing of 0.08 eV, whose free energy it follows, and the PAW files H, O and Si.", "search": "The kicked atoms are given one common velocity, and the rest start still, at 0 K. Velocity Verlet moves them on VASP's forces, with no thermostat and a time step that keeps each move under about 0.1 Å. As bonds stretch, the electrons are solved again from spin-polarised starts, and a lower state is taken. A trial near the threshold then goes back to about where that state became the lower. The energy that it still gains is added to the outward motion of the kicked atoms and their ligands. A trial ends once the leading atom has turned back, or has come clear, with whatever it carries, by 2.5 Å more than the covalent radii's sum and at least 4 Å, or by 0.8 Å less once it's over the whole slab and pulled by under 0.2 eV/Å. One that does neither in 1.6 ps or 700 steps, or that nears the slab's next image, counts as not leaving. One that is clear counts as leaving if it has energy to spare. That is its kinetic energy along the normal, less the binding that remains and the numerical drift of the total energy, of which a hot molecule, or one with atoms that weren't kicked, is charged only its rise's share. The binding comes from the slab and the fragment calculated apart, each neutral and as it stands. Kicks are tried until one that takes it off and one that doesn't lie within 6%. That assumes that a stronger kick never does less, which can fail where the atom runs into others or can take them with it. Where that seemed likely, a weaker kick was tried too.", "limits": "This is one site and one direction, and counts only the first flight. What leaves is taken to be neutral, and the electrons stay in their lowest state that was found. Their total spin is free to change, which a real flight may be too quick for, and would then cost more. There are no vibrations, which would spread the threshold, and no spin–orbit coupling, which would lower it for a heavy open-shell atom. It isn't the ion energy at which sputtering begins, since an ion passes on only part of its energy, and that has to be turned outwards.", "check_against_measurements": "Three thresholds in r²SCAN were checked against electron-beam damage. A threshold's largest part is the energy to free an atom, which was checked by 24 elements' cohesive energies, without zero-point or spin–orbit terms. In r²SCAN those are a mean of 0.36 eV (6%) off, and the differences between elements 0.51 eV (25%), of which 94% have the right sign. The three thresholds meet the marks that were set beforehand, and those differences miss theirs, of 20%. Neither check has a surface of this sort, so it's unchecked.", "slab": "H₂₀O₇₀Si₃₀, over 131 Å². The slab was cut from the bulk crystal, with six planes of Si. Its lowest layers are held at the bulk's places, and their cut bonds are capped with OH. Its top was annealed with the learned potential PET-MAD-S 1.6, and r²SCAN+rVV10 then chose among several forms. Its lattice is r²SCAN+rVV10's, from our DFT code. Its free atoms were relaxed in r²SCAN in VASP, to a largest force of 0.03 eV/Å.", "threshold_in_r²SCAN": {"eV": 11.9, "between_eV": [11.87, 12.52], "found": "where the spare energy vanishes, by interpolation", "the_O_leaves_just_above_it_as": "O", "ratio_to_the_frozen_removal_energy": 1.25}, "the_kicked_atoms": {"about": "In r²SCAN, before the kick. Bonds are judged by distance, up to 1.25 times the covalent radii's sum, but none is counted between a compound's cations, and only one for an H on a non-metal. Bader's charges scatter by about 0.1 e between like atoms.", "kicked_mass_Da": 16.0, "depth_of_the_O_under_the_highest_atom_Å": 1.12, "bonds_to_the_rest_Å": {"O–Si": [1.61, 1.61]}, "Bader_charges_e": {"the_kicked_O": -1.62, "mean_of_the_atoms_that_hold_it": {"Si": 3.23}}, "the_slab's_gap_on_these_k_points_eV": 6.52}, "frozen_removal_energy": {"about": "The energy to take the kicked atoms far away with every atom frozen, theirs and the slab's, as single points on the r²SCAN structure. The slab and the free atoms are each neutral, and each the lowest that a few starting spins led to. The other methods start from r²SCAN's electronic states, and only rVV10 has long-range dispersion. Nothing relaxes, so it's more than a desorption energy.", "eV": {"r²SCAN": 9.49, "r²SCAN+rVV10": 9.56, "PBEsol": 9.64, "RPBE": 8.7, "HSE06": 9.25}, "the_methods": "agree that it costs energy", "spread_eV": 0.94, "spread_%_of_r²SCAN's": 9.9, "moments_in_r²SCAN_μB": {"free O": 2, "the slab that is left": 0.0}}, "trials_in_r²SCAN": [{"kick_eV": 11.87, "outcome": "O comes clear, but would fall back", "after_fs": 164, "steps_calculated": 135, "highest_rise_Å": 4.07, "kinetic_energy_along_the_normal_eV": 0.1, "binding_that_remains_eV": 0.03, "spare_eV": -0.04, "gained_by_changes_of_spin_state_eV": 0.05, "drift_of_the_total_energy_%_of_the_kick": 0.9}, {"kick_eV": 12.52, "outcome": "O leaves", "after_fs": 68, "steps_calculated": 61, "highest_rise_Å": 3.71, "kinetic_energy_along_the_normal_eV": 0.99, "binding_that_remains_eV": 0.05, "spare_eV": 0.83, "gained_by_changes_of_spin_state_eV": 0.2, "drift_of_the_total_energy_%_of_the_kick": 0.9}, {"kick_eV": 13.58, "outcome": "O leaves", "after_fs": 47, "steps_calculated": 43, "highest_rise_Å": 3.5, "kinetic_energy_along_the_normal_eV": 2.63, "binding_that_remains_eV": 0.07, "spare_eV": 2.5, "gained_by_changes_of_spin_state_eV": 0.16, "drift_of_the_total_energy_%_of_the_kick": 0.5}], "least_energy_of_a_particle_that_could_give_the_kick": {"about": "By the kinematics of one elastic head-on collision, from the r²SCAN threshold. They hold only for one direct hit from behind the atom, as by an electron that has crossed a thin foil, and aren't thresholds for a plasma's ions.", "an_ion_eV": {"He": 18.6, "Ne": 12.1, "Ar": 14.6, "Kr": 22.1, "Xe": 30.7}, "an_electron_keV": 80.4}, "tests_of_the_method": {"The frozen removal energy in r²SCAN on a shifted 2×2 mesh": {"eV": 9.5, "difference_eV": 0.01, "difference_%": 0.1}}, "structure": {"about": "In Å, with atoms counted from 0.", "cell": [[11.121, 0.0, 0.0], [0.937, 11.766, 0.0], [0.0, 0.0, 23.0]], "symbols": ["Si", "Si", "Si", "Si", "Si", "O", "O", "O", "O", "O", "O", "O", "O", "O", "O", "O", "O", "O", "O", "O", "Si", "Si", "Si", "Si", "Si", "Si", "Si", "Si", "Si", "Si", "O", "O", "O", "O", "O", "O", "O", "O", "O", "O", "O", "O", "O", "O", "O", "Si", "Si", "Si", "Si", "Si", "O", "O", "O", "O", "O", "O", "O", "O", "O", "O", "O", "O", "O", "O", "O", "Si", "Si", "Si", "Si", "Si", "Si", "Si", "Si", "Si", "Si", "O", "O", "O", "O", "O", "O", "O", "O", "O", "O", "O", "O", "O", "O", "O", "H", "H", "H", "H", "H", "H", "H", "H", "H", "H", "O", "O", "O", "O", "O", "H", "H", "H", "H", "H", "O", "O", "O", "O", "O", "H", "H", "H", "H", "H"], "positions": [[2.844, 0.477, 3.166], [5.443, 5.183, 3.166], [8.042, 9.89, 3.166], [9.704, 2.83, 3.166], [1.182, 7.536, 3.166], [4.239, 1.069, 3.729], [6.838, 5.776, 3.729], [9.437, 10.482, 3.729], [11.099, 3.422, 3.729], [2.577, 8.129, 3.729], [1.736, 0.404, 4.334], [4.335, 5.11, 4.334], [6.935, 9.817, 4.334], [8.596, 2.757, 4.334], [11.196, 7.464, 4.334], [2.328, 3.493, 4.897], [4.928, 8.199, 4.897], [6.589, 1.14, 4.897], [9.188, 5.846, 4.897], [11.788, 10.552, 4.897], [5.005, 1.33, 5.123], [7.604, 6.037, 5.123], [10.203, 10.743, 5.123], [0.744, 3.684, 5.123], [3.343, 8.39, 5.123], [2.079, 11.135, 5.425], [3.741, 4.076, 5.425], [6.34, 8.782, 5.425], [8.002, 1.723, 5.425], [10.601, 6.429, 5.425], [4.744, 2.837, 5.647], [7.344, 7.544, 5.647], [9.004, 0.483, 5.648], [0.48, 5.189, 5.649], [3.079, 9.895, 5.649], [4.462, 0.29, 6.235], [7.06, 4.998, 6.236], [9.664, 9.704, 6.238], [11.328, 2.643, 6.236], [2.805, 7.349, 6.236], [0.943, 0.162, 6.816], [3.531, 4.865, 6.816], [6.135, 9.573, 6.815], [7.806, 2.516, 6.815], [10.41, 7.224, 6.816], [5.797, 11.035, 7.418], [7.463, 3.977, 7.418], [10.066, 8.684, 7.421], [0.603, 1.624, 7.421], [3.196, 6.327, 7.421], [1.915, 2.19, 8.189], [4.507, 6.889, 8.188], [7.109, 11.599, 8.181], [8.776, 4.545, 8.18], [11.379, 9.253, 8.185], [4.545, 10.898, 8.428], [6.208, 3.836, 8.424], [8.81, 8.545, 8.428], [10.467, 1.49, 8.426], [1.943, 6.194, 8.43], [4.261, 2.326, 9.438], [6.859, 7.017, 9.415], [9.459, 11.723, 9.414], [11.121, 4.668, 9.428], [2.601, 9.385, 9.438], [2.672, 2.551, 9.569], [5.272, 7.248, 9.563], [6.935, 0.189, 9.559], [9.534, 4.901, 9.562], [1.013, 9.614, 9.566], [4.063, 10.034, 9.714], [5.726, 2.972, 9.711], [8.315, 7.676, 9.706], [9.975, 0.622, 9.706], [1.456, 5.329, 9.714], [2.472, 4.1, 9.95], [5.072, 8.799, 9.943], [6.735, 1.739, 9.94], [9.336, 6.451, 9.944], [11.933, 11.164, 9.947], [2.27, 1.44, 2.0], [4.869, 6.147, 2.0], [7.468, 10.853, 2.0], [9.13, 3.794, 2.0], [11.729, 8.5, 2.0], [4.232, 10.776, 2.607], [5.894, 3.716, 2.607], [8.493, 8.422, 2.607], [10.154, 1.363, 2.607], [1.632, 6.069, 2.607], [1.326, 1.627, 2.058], [3.925, 6.333, 2.058], [6.524, 11.04, 2.058], [8.186, 3.98, 2.058], [10.785, 8.686, 2.058], [3.584, 10.234, 2.15], [5.246, 3.174, 2.15], [7.845, 7.88, 2.15], [9.506, 0.821, 2.15], [0.985, 5.527, 2.15], [2.125, 1.59, 10.776], [4.731, 6.291, 10.775], [7.327, 10.998, 10.769], [8.981, 3.943, 10.768], [11.585, 8.655, 10.774], [1.189, 1.637, 11.04], [3.798, 6.34, 11.047], [6.395, 11.052, 11.045], [8.046, 3.999, 11.038], [10.651, 8.704, 11.041], [4.208, 10.934, 11.048], [5.88, 3.872, 11.045], [8.428, 8.57, 11.044], [10.089, 1.518, 11.044], [1.583, 6.227, 11.05], [2.837, 0.051, 11.061], [5.443, 4.753, 11.061], [8.006, 9.458, 11.05], [9.664, 2.405, 11.05], [1.159, 7.114, 11.058]], "held_atoms": [0, 1, 2, 3, 4, 5, 6, 7, 8, 9, 10, 11, 12, 13, 14, 15, 16, 17, 18, 19, 20, 21, 22, 23, 24, 25, 26, 27, 28, 29, 80, 81, 82, 83, 84, 85, 86, 87, 88, 89, 90, 91, 92, 93, 94, 95, 96, 97, 98, 99], "kicked_atoms": [76], "direction_of_the_kick": [0, 0, 1], "moves_of_over_0.2_Å_by_the_end_of_the_trial_at_12.52_eV": {"O 41": [0.21, 0.12, -0.02], "O 51": [-0.2, 0.3, 0.27], "O 55": [0.46, -0.54, 0.34], "O 61": [-0.23, 0.58, 0.38], "O 64": [0.02, -0.08, 0.35], "Si 66": [-0.27, 0.36, 0.37], "Si 70": [0.13, -0.32, 0.34], "O 76": [-0.53, -0.48, 3.71], "O 78": [-0.22, -0.01, -0.05], "H 106": [-0.06, -0.09, 0.2], "H 107": [0.17, 0.35, 0.21], "O 110": [0.06, -0.09, 0.22], "O 112": [0.23, 0.07, 0.07], "H 117": [0.14, 0.02, 0.17]}}, "run_times": ["r²SCAN relaxation in VASP (120 atoms): 450 s on 32 vCPUs (AMD EPYC).", "single point in VASP (r²SCAN), 7 runs (119 to 120 atoms): 94 to 876 s each on 32 vCPUs (AMD EPYC, Intel Xeon).", "single points of a free atom or molecule in VASP, in several spin states (r²SCAN) (1 atoms): 37 s on 16 vCPUs (AMD EPYC).", "a leg of a r²SCAN trajectory in VASP, 6 runs (120 atoms): 392 to 4,683 s each on 32 vCPUs (AMD EPYC, Intel Xeon).", "single points in VASP (r²SCAN, r²SCAN+rVV10, PBEsol, RPBE), 2 runs (119 to 120 atoms): 102 to 172 s each on 32 vCPUs (AMD EPYC).", "single points of a free atom or molecule in VASP, in several spin states (r²SCAN, r²SCAN+rVV10, PBEsol, RPBE) (1 atoms): 45 s on 16 vCPUs (AMD EPYC).", "r²SCAN single point in VASP, with Bader's charges by critic2 (120 atoms): 110 s on 32 vCPUs (Intel Xeon).", "single points in VASP (r²SCAN, HSE06), 2 runs (119 to 120 atoms): 401 to 420 s each on 32 vCPUs (AMD EPYC, Intel Xeon).", "single points of a free atom or molecule in VASP, in several spin states (r²SCAN, HSE06) (1 atoms): 55 s on 16 vCPUs (AMD EPYC)."]}